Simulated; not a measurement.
{"material": "amorphous Zr₆₉Ca₁₉B₇P₅", "nominal_atomic_percent": {"B": 7.0, "Ca": 19.0, "P": 5.0, "Zr": 69.0}, "how_its_cells_were_made": "The learned potential PET-MAD-S 1.6 cooled 6 melts of about 100 atoms (starting temperature 3600 to 4100 K) at 99 to 110 K/ps, with its pressure corrected to DFT's, to 45% of their starting temperature, and then to 300 K in a few ps. VASP, in r²SCAN at one k-point, without spin, then relaxed each glass's atoms and volume at 0 K. So fast a quench leaves more disorder than a real glass has, and the composition may really crystallise or unmix.", "caution": "Some of these results are doubtful; see the notes after them.", "cell": "Number 1 of 6. One cell's values scatter about the glass's.", "atoms_in_the_cell": {"B": 7, "Ca": 19, "P": 5, "Zr": 69}, "structure": {"method": "A learned potential's quench, relaxed in r²SCAN by VASP.", "cubic_cell_side_angstrom": 13.509, "positions_angstrom": {"B": [[3.47, 9.83, 8.34], [13.0, 7.91, 8.11], [1.2, 4.0, 6.48], [8.24, 5.11, 10.04], [9.54, 13.38, 7.09], [8.04, 5.85, 6.28], [0.97, 11.66, 10.83]], "Ca": [[11.87, 0.91, 12.34], [0.5, 10.89, 3.3], [8.21, 11.14, 13.39], [10.13, 1.9, 2.53], [11.67, 8.5, 0.28], [2.98, 0.32, 4.31], [2.99, 2.33, 1.43], [12.14, 0.24, 5.25], [5.34, 0.06, 10.99], [11.24, 10.65, 11.2], [8.56, 1.25, 12.78], [10.68, 11.48, 2.14], [6.68, 3.01, 1.74], [8.85, 12.58, 9.97], [5.04, 3.5, 12.08], [6.04, 13.06, 2.04], [3.52, 11.44, 0.39], [0.32, 0.12, 1.5], [1.39, 3.81, 12.25]], "P": [[0.26, 12.13, 7.22], [3.65, 6.05, 8.11], [10.52, 3.33, 13.41], [5.42, 2.3, 8.94], [12.52, 6.01, 1.51]], "Zr": [[6.88, 6.11, 1.46], [5.48, 11.11, 8.73], [7.95, 4.82, 4.21], [0.15, 7.72, 10.78], [6.35, 1.38, 4.86], [0.04, 10.18, 9.07], [4.79, 7.19, 3.51], [11.96, 5.45, 12.37], [10.1, 9.8, 5.03], [1.89, 7.98, 8.0], [5.04, 8.12, 9.34], [2.71, 1.94, 9.68], [8.36, 4.61, 12.48], [0.66, 10.35, 12.77], [2.68, 9.75, 10.66], [11.69, 4.69, 3.84], [5.64, 6.05, 6.3], [4.81, 9.03, 6.38], [3.1, 6.28, 10.81], [6.53, 6.8, 11.57], [5.77, 4.95, 9.24], [6.73, 3.48, 6.78], [7.28, 0.45, 7.62], [4.3, 0.61, 7.28], [13.33, 6.2, 6.05], [5.69, 11.97, 5.77], [13.19, 2.73, 9.76], [0.69, 3.08, 4.41], [8.75, 12.82, 4.9], [9.35, 2.08, 5.88], [10.67, 8.7, 8.12], [12.98, 9.51, 6.18], [8.57, 7.8, 13.33], [8.08, 10.63, 7.18], [5.69, 9.95, 11.72], [9.77, 6.84, 10.78], [13.2, 13.28, 9.57], [9.93, 5.39, 1.56], [1.15, 1.53, 7.2], [1.83, 8.46, 4.86], [1.21, 5.57, 2.88], [1.81, 0.11, 11.85], [12.25, 3.53, 6.85], [10.62, 1.43, 8.57], [7.4, 10.62, 3.64], [1.09, 7.01, 13.47], [2.3, 8.36, 2.02], [2.73, 5.82, 5.54], [10.47, 3.66, 10.6], [10.23, 6.69, 5.61], [9.39, 4.54, 7.83], [11.08, 11.66, 7.61], [3.75, 5.7, 1.1], [7.42, 8.0, 5.12], [6.08, 8.99, 1.45], [9.07, 8.03, 2.79], [7.91, 7.18, 8.29], [4.63, 4.0, 4.09], [3.67, 3.44, 7.02], [2.5, 12.39, 9.01], [7.98, 9.38, 10.21], [7.89, 2.69, 9.85], [1.44, 4.69, 8.67], [4.17, 10.28, 3.67], [12.07, 5.85, 9.03], [2.54, 10.96, 6.43], [12.84, 3.49, 1.23], [3.95, 8.15, 12.96], [12.45, 7.84, 3.44]]}}, "density": {"method": "The volume that VASP's r²SCAN gave after the learned potential's quench.", "known_error": "Against 31 measured amorphous metals it was 3% high on average, and its root-mean-square error in a change was 9%.", "g_per_cm3": 4.91}, "resistivity": {"method": "Calculated by the Kubo–Greenwood formula, in r²SCAN without spin, by our plane-wave PAW DFT code, at 500 eV on a shifted 3×3×3 mesh. The formula's delta function is broadened to a half-width of 0.1 eV at 1/e of its height. The conductivity is averaged over the axes. The structure is VASP's relaxed one, with no thermal motion, so the temperature enters only by the Fermi function. Spin–orbit coupling, localisation beyond the cell, and a real sample's impurities, voids and surfaces are left out.", "known_error": "It narrowly missed our bar on 93 measured amorphous metals with under 40% of Mn, Fe and Co. It was about 10% low on average, and the root-mean-square error of the logarithm was 26% (32% among films), against 53% for one constant. By a split made afterwards, the 71 that are based on transition metals give 21% against 28%, with 83% of clearly different pairs in the right order, where our bar is 85%. All ten that measure over 300 µΩ cm came out at 0.4 to 0.7 of that. Only one of the 93 held nitrogen, and none was a boride or phosphide of an early transition metal.", "at_300_k_microohm_cm": 197.0, "at_other_broadenings_microohm_cm": {"0.05 eV": 202.0, "0.2 eV": 200.0, "0.4 eV": 195.0}, "notes_on_the_results": {"cautions": ["Among the checked alloys that were calculated at 100 to 200 µΩ cm, one constant did as well as this method (22%), so a small difference from another such alloy may not be real."]}}, "density_of_states": {"method": "Our sums over the same levels, in r²SCAN without spin, by our plane-wave PAW DFT code, each broadened by exp(−x²/s²) with s = 0.15 eV, and counting both spins.", "known_error": "It wasn't checked against measurements. A measured Sommerfeld coefficient is larger than the bare one, by the electrons' coupling to vibrations and spins.", "at_the_fermi_level_per_ev_and_atom": 1.0}, "notes_on_the_results": {"caution": ["Some or all of this alloy's cells have partly unmixed, into domains about as wide as a cell. So the values can depend on the cell's size, and needn't be a uniform glass's."]}, "run_times": ["r²SCAN ground state and Kubo–Greenwood sums in our DFT code (100 atoms): 564 s on 16 vCPUs (AMD EPYC)."]}